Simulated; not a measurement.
{"material": "amorphous C₇₁B₂₉ at 2.765 g/cm³", "family": "covalent amorphous films", "design": {"base": "C", "second": "B", "second_percent": 29, "third": null, "third_percent": 0, "fourth": null, "fourth_percent": 0, "packing": 88}, "nominal_atomic_percent": {"B": 29.0, "C": 71.0}, "method": "One cell of this glass, which learned potentials quenched from the melt and DFT then relaxed. One cell's values scatter about the glass's. Springs hindered gas molecules from forming while it was hot, and where there is Si they also hinder any O from bonding to C or H. The density is an input. So fast a quench leaves far more dangling bonds than a real film has, and the composition may really crystallise or unmix. VASP then calculated the cells in r²SCAN+rVV10 at one k-point, without spin. A cell counts as relaxed if no force is over 0.15 eV/Å. A learned potential proposes how the ions follow a strain or a field, and directions in which it slides are pinned. That can leave one cell's modulus a fifth too high. The moduli are Voigt's averages, an upper bound. Neighbours are counted within 0.4 Å of the sum of their covalent radii but not across four-membered rings, and their means are over the atoms other than hydrogen. The mean bond length averages each kind of bond's median, and leaves out bonds to hydrogen. The formation energy is from the elements' crystals and molecules, whose runs had their own cutoff and k-meshes, with no correction. The electrons' responses are plain r²SCAN's. The spectrum is of independent electrons on a finer mesh, with the empty bands raised by HSE06's shift. The index is at 633 nm, from ε∞ in a finite field, with that spectrum's dispersion. A defect's absorption can pull a cell's index below √ε∞.", "check_against_measurements": {"summary": "Against measurements on deposited films, at their measured densities, this method's mean error, and its root-mean-square error in a change, were: Young's modulus 15% high and 31% (9 cases, and 4 with no value); index 31% high and 76% (10 cases, and 7 with no value); dielectric constant κ 4% low and 23% (13 cases, and 1 with no value). Over amorphous materials of all sorts, they were 1% high and 2% for 50 bond lengths, and 1% high and 13% for 53 coordination numbers. The index did no better than predicting no change. No formation energy or thermal conductivity was compared.", "properties": {"Young's modulus": {"bar": "missed, with an error in a change of 31%, against a bar of 22% and 143% for predicting no change", "least_change_taken_as_resolved": "37%"}, "dielectric constant κ": {"bar": "missed, with an error in a change of 23%, against a bar of 15% and 40% for predicting no change", "least_change_taken_as_resolved": "27%"}, "mean bond length": {"bar": "missed, with an error in a change of 2.7% among films, against a bar of 2% and 22% for predicting no change", "least_change_taken_as_resolved": "4%"}, "mean coordination number": {"bar": "missed, with an error in a change of 13% (15% among films), against a bar of 10% and 69% for predicting no change", "least_change_taken_as_resolved": "17%"}}, "failed": {"refractive index": "an error in a change of 76%, against a bar of 3.5% and 18% for predicting no change"}}, "atoms_in_the_cell": {"B": 28, "C": 69}, "density_g_per_cm3": 2.765, "youngs_modulus_gpa": 468.024, "mean_coordination": 3.794, "mean_bond_length_angstrom": 1.564, "formation_energy_ev_per_atom": 0.489, "pressure_gpa": 5.843, "bulk_modulus_gpa": 280.668, "shear_modulus_gpa": 191.487, "hse06_gap_between_levels_at_gamma_ev": 0.957, "failures": ["It gave no response to a field. Its ε∞ was very uneven or far too large, as a level in the gap can make it, and is left out."], "structure_from_the_learned_potential": {"cubic_cell_side_angstrom": 8.791, "positions_angstrom": {"B": [[3.172, 2.295, 1.007], [7.733, 5.982, 7.01], [6.262, 1.018, 6.817], [7.469, 4.992, 4.852], [2.878, 8.685, 3.946], [3.379, 5.428, 4.829], [0.013, 8.081, 7.767], [7.464, 3.302, 4.096], [1.411, 4.419, 3.087], [3.424, 7.651, 2.566], [5.301, 7.092, 4.562], [3.617, 1.765, 4.076], [5.292, 6.274, 1.63], [7.955, 1.329, 8.562], [6.077, 2.478, 4.799], [1.766, 2.818, 4.596], [6.165, 7.087, 8.642], [2.106, 2.821, 7.686], [4.741, 2.801, 2.758], [7.139, 3.366, 8.536], [2.384, 4.862, 0.702], [1.03, 7.792, 1.792], [1.826, 4.707, 6.964], [7.706, 1.016, 3.115], [1.684, 6.897, 5.961], [8.026, 6.012, 2.617], [5.428, 3.858, 0.622], [3.576, 0.195, 6.934]], "C": [[4.659, 5.98, 5.547], [7.847, 6.321, 4.102], [6.791, 8.578, 3.298], [0.232, 0.915, 3.789], [7.078, 3.434, 6.938], [7.802, 4.707, 0.478], [2.881, 2.135, 5.427], [8.378, 7.243, 1.674], [7.733, 1.939, 1.851], [4.64, 2.597, 1.182], [6.821, 2.001, 0.604], [2.686, 0.933, 1.517], [1.851, 8.384, 5.135], [0.026, 1.638, 6.818], [6.848, 4.868, 6.389], [3.743, 8.646, 1.391], [3.593, 7.713, 0.322], [7.457, 4.66, 1.933], [5.145, 1.704, 3.764], [5.751, 4.977, 5.49], [1.198, 4.293, 4.606], [2.537, 1.262, 3.021], [1.229, 1.961, 3.402], [4.654, 3.218, 6.982], [0.053, 3.84, 0.019], [4.61, 6.672, 3.021], [0.698, 3.201, 2.456], [0.643, 3.841, 7.437], [2.227, 3.282, 0.462], [4.831, 4.2, 8.047], [4.44, 6.516, 0.349], [1.43, 1.307, 7.255], [8.322, 7.115, 0.2], [5.875, 4.799, 1.853], [2.551, 5.531, 8.046], [5.326, 7.501, 7.354], [0.246, 1.536, 0.903], [4.309, 6.486, 6.901], [8.69, 7.059, 6.399], [8.512, 3.132, 6.47], [2.742, 8.077, 8.023], [6.871, 7.549, 4.419], [4.392, 8.133, 3.799], [5.109, 0.013, 6.937], [2.36, 0.818, 6.118], [5.512, 1.558, 0.98], [5.933, 4.154, 4.337], [2.147, 6.872, 2.291], [3.345, 2.9, 6.627], [7.945, 3.311, 2.573], [1.425, 0.062, 8.245], [8.611, 3.755, 5.074], [0.491, 8.613, 4.574], [2.441, 5.383, 2.325], [2.707, 6.855, 7.188], [0.847, 2.97, 0.972], [5.186, 0.251, 1.554], [7.608, 5.999, 8.537], [4.147, 5.5, 8.062], [5.958, 2.528, 6.444], [1.315, 0.418, 0.993], [7.816, 0.686, 7.135], [5.054, 4.304, 3.1], [7.182, 7.989, 2.007], [5.387, 0.321, 3.149], [8.281, 7.533, 5.023], [1.996, 5.202, 5.479], [3.812, 5.348, 3.288], [6.176, 8.02, 1.094]]}}, "structure_relaxed_by_dft": {"cubic_cell_side_angstrom": 8.791, "positions_angstrom": {"B": [[3.161, 2.287, 1.084], [7.749, 5.995, 6.981], [6.248, 1.037, 6.839], [7.497, 5.008, 4.815], [2.832, 8.604, 3.954], [3.375, 5.436, 4.807], [8.751, 8.109, 7.766], [7.436, 3.372, 4.062], [1.383, 4.418, 3.082], [3.432, 7.602, 2.479], [5.326, 7.084, 4.552], [3.597, 1.767, 4.108], [5.311, 6.302, 1.647], [7.952, 1.257, 8.581], [5.988, 2.48, 4.842], [1.71, 2.816, 4.626], [6.16, 7.206, 8.619], [2.11, 2.782, 7.729], [4.744, 2.798, 2.792], [6.845, 3.48, 8.485], [2.46, 4.843, 0.727], [1.027, 7.796, 1.777], [1.985, 4.617, 6.954], [7.705, 0.961, 3.06], [1.652, 6.855, 6.003], [8.03, 6.005, 2.585], [5.271, 3.895, 0.714], [3.55, 0.179, 6.93]], "C": [[4.663, 5.976, 5.526], [7.872, 6.311, 4.076], [6.772, 8.571, 3.31], [0.205, 0.904, 3.783], [7.07, 3.472, 6.918], [7.814, 4.653, 0.439], [2.849, 2.148, 5.447], [8.362, 7.241, 1.657], [7.7, 1.933, 1.834], [4.651, 2.595, 1.241], [6.797, 1.992, 0.528], [2.676, 0.924, 1.554], [1.825, 8.361, 5.15], [0.03, 1.643, 6.832], [6.892, 4.905, 6.334], [3.744, 8.655, 1.396], [3.611, 7.723, 0.32], [7.443, 4.646, 1.904], [5.133, 1.686, 3.791], [5.752, 4.99, 5.469], [1.192, 4.307, 4.597], [2.531, 1.293, 3.051], [1.195, 1.958, 3.427], [4.646, 3.18, 7.017], [0.157, 3.889, 0.049], [4.585, 6.657, 3.019], [0.675, 3.183, 2.474], [0.709, 3.798, 7.482], [2.24, 3.277, 0.504], [4.927, 4.185, 8.076], [4.52, 6.569, 0.324], [1.439, 1.3, 7.275], [8.241, 7.125, 0.179], [5.858, 4.822, 1.859], [2.702, 5.461, 8.05], [5.359, 7.53, 7.309], [0.225, 1.542, 0.901], [4.361, 6.501, 6.873], [8.699, 7.077, 6.403], [8.511, 3.146, 6.497], [2.728, 8.055, 8.033], [6.882, 7.537, 4.41], [4.383, 8.102, 3.805], [5.084, 0.064, 6.972], [2.35, 0.776, 6.1], [5.514, 1.549, 0.979], [5.963, 4.185, 4.309], [2.148, 6.866, 2.242], [3.346, 2.908, 6.655], [7.921, 3.317, 2.562], [1.411, 0.04, 8.269], [8.605, 3.722, 5.082], [0.464, 8.609, 4.571], [2.424, 5.365, 2.306], [2.72, 6.841, 7.188], [0.84, 2.961, 0.998], [5.184, 0.264, 1.569], [7.728, 5.937, 8.492], [4.256, 5.536, 8.028], [5.953, 2.535, 6.423], [1.313, 0.42, 1.008], [7.797, 0.705, 7.129], [5.032, 4.314, 3.113], [7.172, 7.99, 2.018], [5.366, 0.308, 3.163], [8.27, 7.532, 5.011], [1.999, 5.216, 5.485], [3.791, 5.324, 3.29], [6.193, 8.084, 1.087]]}}, "run_times": ["melt and quenches on learned NEPs in LAMMPS, and an anneal on PET-MAD-S 1.6, 6 runs (97 to 103 atoms): 7,009 to 7,510 s each on 4 vCPUs (AMD EPYC).", "r²SCAN+rVV10 relaxation in VASP, 5 runs (97 to 103 atoms): 400 to 1,859 s each on 16 vCPUs (AMD EPYC, Intel Xeon).", "r²SCAN response to a field in VASP, 2 runs (97 to 103 atoms): 581 to 610 s each on 16 vCPUs (Intel Xeon).", "r²SCAN+rVV10 force constants in VASP, with no result: 441 s on 16 vCPUs (AMD EPYC).", "r²SCAN+rVV10 elastic constants in VASP, 5 runs (97 to 103 atoms): 562 to 1,704 s each on 16 vCPUs (AMD EPYC, Intel Xeon).", "HSE06 levels in VASP, 4 runs (97 to 103 atoms): 67 to 131 s each on 16 vCPUs (AMD EPYC).", "r²SCAN optical spectrum in VASP, 4 runs (97 to 103 atoms): 293 to 352 s each on 16 vCPUs (AMD EPYC).", "r²SCAN+rVV10 force constants in VASP (103 atoms): 638 s on 16 vCPUs (AMD EPYC).", "r²SCAN response to a field in VASP, with no result, 2 runs: 68 to 5,985 s each on 16 vCPUs (AMD EPYC)."]}